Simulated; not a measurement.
{"formula": "LiBa4Ga5Se12", "space_group": "P-42_1c", "property": "relaxed structure and ground state", "method": {"name": "PBE", "program": "dft", "in_general": "The crystal is relaxed with density functional theory in a plane-wave PAW code, using PBE, a GGA functional, with spin. DFT starts from a learned potential's guess (PET-MAD or PET-OMat) where that lies near the starting structure, and from the starting structure too where the guess goes far. A few collinear magnetic orders are tried wherever a moment survives, and the relaxation keeps the starting symmetry unless such an order lowers it. All this is at 0 K, for perfectly ordered crystals, without zero-point energy, spin–orbit coupling, a Hubbard U or long-range dispersion forces."}, "structure": {"cell": {"a": 13.849, "c": 6.585}, "sites": [["Li", "2a", 0, 0, 0], ["Ba", "8e", 0.0197, 0.3078, 0.0529], ["Ga", "2b", 0, 0, 0.5], ["Ga", "8e", 0.1425, 0.756, 0.5519], ["Se", "8e", 0.0142, 0.6413, 0.5522], ["Se", "8e", 0.0967, 0.9043, 0.7351], ["Se", "8e", 0.1951, 0.7925, 0.2052]], "relaxed_in": "PBE", "starting_structure": "a measured one from the Crystallography Open Database", "before_relaxation": {"space_group": "P-42_1c", "cell": {"a": 13.591, "c": 6.515}, "sites": [["Li", "2a", 0, 0, 0], ["Ba", "8e", 0.0224, 0.2997, 0.0478], ["Ga", "2b", 0, 0, 0.5], ["Ga", "8e", 0.1416, 0.7566, 0.553], ["Se", "8e", 0.0123, 0.6405, 0.5455], ["Se", "8e", 0.0896, 0.9, 0.7392], ["Se", "8e", 0.196, 0.7919, 0.2097]]}}, "values": {"volume_Å3_per_atom": 28.71, "density_g_per_cm3": 4.87, "formation_energy_eV_per_atom": -1.232, "band_gap_eV": 1.76, "least_direct_gap_eV": 1.76, "magnetic_order": "none"}, "measured": ["Measured at 93 K: a = 13.591 Å and c = 6.515 Å (Yin et al., Dalton Transactions, 2012; COD 7018053). The relaxed volume is 5.0% larger. In the measured cell, the relaxed fractional coordinates put every atom within 0.13 Å of its measured place."], "notes_on_the_results": {"notes": ["Relaxed LiBa₄Ga₅Se₁₂: space group P-42_1c, 44 atoms in the primitive cell, 28.71 Å³ per atom, 4.87 g/cm³", "Neighbours: Li has 4 Se at 2.57 Å [LiSe₄ tetrahedron, angles 94 to 117°]. Ba has 8 Se (7 at 3.32 to 3.48 and 1 at 3.95 Å) and 1 Ga at 3.88 Å [1 more Se at 4.26 Å]. Ga1 and Ga2 have 4 Se at 2.38 to 2.46 Å [GaSe₄ tetrahedron, angles 101 to 114°]. Se1 has 1 Ga at 2.38 Å and 4 Ba (2 at 3.32 and 2 at 3.40 Å). Se2 has 2 Ga at 2.44 and 2.46 Å, 1 Li at 2.57 Å and 2 Ba at 3.41 and 3.95 Å. Se3 has 2 Ga at 2.45 and 2.46 Å (108° apart) and 2 Ba at 3.43 and 3.48 Å. The shortest Li–Ga distance is 3.29 Å and Ga–Ga 3.93 Å.", "Formation energy: −1.232 eV per atom, from bcc Li (space group Im-3m), bcc Ba (space group Im-3m), α-Ga (space group Cmce) and trigonal Se (space group P3_121).", "Magnetism: no moments survive from a start with parallel spins.", "Band gap (PBE): 1.76 eV, direct, at Γ."]}, "run_times": {"this_calculation": ["The learned potential PET-MAD, first guess at the structure, which DFT may not use (44 atoms): 14 s on 4 vCPUs (Intel Xeon).", "PBE single point, 2 runs (44 atoms): 54 s (8 k-points, spin-polarised) and 3.3 min (32 k-points) on 4 vCPUs.", "PBE relaxation (44 atoms, 8 k-points, 6 steps): 26 s on 16 vCPUs (AMD EPYC).", "PBE single point with band energies, 2 runs (44 atoms, 8 k-points): 18 s (bands at 6 k-points) and 70 s (bands at 46 k-points) on 16 vCPUs (AMD EPYC).", "Together these used 48 vCPU-minutes."]}}